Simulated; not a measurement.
{"formula": "C10H17N3O6", "space_group": "P-1", "property": "spin–orbit splittings at the band edges", "method": {"name": "r²SCAN with spin–orbit coupling", "program": "dft", "known_error": "In our tests on 11 semiconductors with no atom heavier than tellurium, r²SCAN's split-off energies were typically 5% under the measured ones (in Carrier and Wei, arXiv:cond-mat/0403409), while its gaps are usually too narrow, and its spin splittings have had only one test against measurement (Sakano et al., arXiv:1205.3005)."}, "notes": ["The bands, and so the gap, were made self-consistent with spin–orbit coupling, with no atom moved.", "The crystal has an inversion, which with time reversal keeps every level twofold, so no band's spins are split.", "Coordinates of k are in the reciprocal axes of the conventional cell."], "caution": "The crystal's structure or ground state is in some doubt; see the notes after the results.", "structure": {"cell": {"a": 6.508, "b": 9.554, "c": 11.487, "alpha": 105.16, "beta": 105.94, "gamma": 102.13}, "sites": [["C", "2i", 0.0819, 0.2281, 0.4193], ["C", "2i", 0.1937, 0.4088, 0.9277], ["C", "2i", 0.217, 0.315, 0.0084], ["C", "2i", 0.2195, 0.8689, 0.7896], ["C", "2i", 0.2504, 0.6861, 0.6058], ["C", "2i", 0.2547, 0.5678, 0.9791], ["C", "2i", 0.278, 0.9452, 0.6118], ["C", "2i", 0.2988, 0.3992, 0.1433], ["C", "2i", 0.3336, 0.644, 0.1096], ["C", "2i", 0.3508, 0.5544, 0.1887], ["H", "2i", 0.1146, 0.257, 0.5222], ["H", "2i", 0.1422, 0.1335, 0.3832], ["H", "2i", 0.1605, 0.3267, 0.3987], ["H", "2i", 0.1103, 0.9594, 0.1361], ["H", "2i", 0.1208, 0.7793, 0.812], ["H", "2i", 0.185, 0.598, 0.6414], ["H", "2i", 0.1747, 0.9727, 0.8188], ["H", "2i", 0.2166, 0.0868, 0.0935], ["H", "2i", 0.1942, 0.645, 0.5013], ["H", "2i", 0.2375, 0.6302, 0.9128], ["H", "2i", 0.2136, 0.0398, 0.6406], ["H", "2i", 0.2407, 0.9051, 0.5082], ["H", "2i", 0.3147, 0.3356, 0.2088], ["H", "2i", 0.3988, 0.8907, 0.8353], ["H", "2i", 0.3787, 0.7666, 0.1493], ["H", "2i", 0.4326, 0.7266, 0.646], ["H", "2i", 0.4573, 0.9773, 0.6635], ["O", "2i", 0.0564, 0.2025, 0.7399], ["O", "2i", 0.0675, 0.4252, 0.7254], ["O", "2i", 0.1701, 0.1718, 0.9701], ["O", "2i", 0.2452, 0.0451, 0.1639], ["O", "2i", 0.4595, 0.5515, 0.3973], ["O", "2i", 0.4499, 0.7658, 0.37], ["N", "2i", 0.102, 0.3414, 0.791], ["N", "2i", 0.1658, 0.8176, 0.6472], ["N", "2i", 0.4255, 0.6291, 0.3285]], "relaxed_in": "r²SCAN+rVV10", "starting_structure": "a measured one from the Crystallography Open Database"}, "values": {"r²SCAN_gap_without_the_coupling_eV": 1.24, "r²SCAN_gap_with_the_coupling_eV": 1.24, "valence_top_at": "zone-boundary point k = (0, 0.5, −0.5)", "conduction_bottom_at": "zone-boundary point k = (0, 0, 0.5)", "valence_spin_splitting_meV": 0, "valence_spin_splitting_coefficient_α_eV_Å": 0, "conduction_spin_splitting_meV": 0, "conduction_spin_splitting_coefficient_α_eV_Å": 0}, "ground_state": {"method": "r²SCAN+rVV10", "program": "dft", "energy_above_hull_meV_per_atom": 366, "magnetic_order": "none"}, "notes_on_the_results": {"notes": ["Without the coupling, neither edge is a threefold level that lies clear of the other bands, so no split-off energy is given.", "The remaining notes are on the crystal's structure and ground state.", "Its volume ends 8% smaller than in the measured structure from which it began. The calculation leaves out thermal and zero-point expansion.", "In our tests on crystals of molecules, so narrow a gap in r²SCAN+rVV10 was typically 25 to 40% narrower than HSE06's, which may itself be too narrow."]}, "run_times": {"this_property": ["r²SCAN single point, 2 runs (72 atoms): 14 s (24 k-points) and 40 s (72 k-points) on 16 vCPUs (Intel Xeon).", "r²SCAN single point with band energies, 2 runs (72 atoms, 24 k-points): 18 s (bands at 59 k-points) and 22 s (bands at 79 k-points) on 16 vCPUs (AMD EPYC).", "r²SCAN+SOC single point with band energies (72 atoms, 24 k-points, with a search for the band edges over many further k-points): 58 s on 16 vCPUs (Intel Xeon).", "Together these used 41 vCPU-minutes."]}}